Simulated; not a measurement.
{"material": "amorphous Y₀.₉Ti₀.₁O₀.₉₄N₀.₄ on monolayer WSe₂", "family": "amorphous insulators on monolayer channels", "design": {"channel": "WSe2", "host": "Y", "guest": "Ti", "share": 0.1, "nitrogen": 0.3}, "what": "one periodic stack of amorphous Y₀.₉Ti₀.₁O₀.₉₄N₀.₄ and monolayer WSe₂, with two interfaces", "formula": "Ti5W12Y45H8N21O50Se24", "method": "A stack is periodic, with one perfect trigonal prismatic sheet of 12 formula units between the two faces of a film of the insulator. The film was melted and quenched alone by the learned potential PET-MAD, with every mass set to 25 u, and four hydrogens on each face, which extra anions balance (two H₂O in an oxide). Restraints kept it within 21 Å, the anions apart, and each hydrogen on an anion near its face. That potential, with D3's dispersion, laid the sheet on the film and set the stack's height. Then r²SCAN+rVV10 relaxed its atoms for up to about eight steps at Γ, and r²SCAN at one other k-point lined up the sheet and the film's middle by the potentials at their atoms. The insulator's edges are medians over 6 cells of the glass alone, which PET-MAD quenched and r²SCAN relaxed. They are from PBE0 with 1/ε∞ of exact exchange, in one snapshot of PET-MAD's zero-point and 300 K vibrations. The sheet is cut from the 2H crystal, as r²SCAN+rVV10 relaxes that. Its edges are the free sheet's in HSE06, each moved as spin–orbit coupling moves r²SCAN's. The code is our DFT code, but for the crystal, the spin–orbit shifts and the glass's ε∞, which are VASP's.", "check_against_measurements": {"summary": "This method failed its check, against 20 barriers for holes by photoemission on MoS₂ and WS₂ of one or more layers. A change of insulator was 1.31 eV off (root mean square), where 0.5 was allowed and predicting no change gives 1.28. The values were 1.0 eV off, and the worst, one each of TiO₂ and ZnO, 2.5 eV. Three changes of channel on silica were 0.95 eV off, against 0.57. Six conduction edges by internal photoemission were from 0.4 eV too low to 1.4 eV too high. These figures are from before hydrogen was tethered to the anions in the melt. The channel's gap, which the barrier for electrons subtracts, is unchecked, as are the density, the permittivity and the bonds.", "properties": {}}, "caveats": ["The barriers rest on the dipoles of the film's faces, which the potential and the assumed amount of hydrogen set, and the standard errors leave that out. The potential feels no long-range field, and nothing keeps a film unpolarised. So a stack's barriers are for the film's middle, between faces whose own can differ by 2 eV. An insulator that is grown on a sheet may meet it quite differently, and its screening of the sheet's gap isn't included.", "A stack has a gap if r²SCAN gives it over 0.3 eV at its one k-point. The others are averaged in, and the mean is unsound if they are the majority.", "By our own rule, a cell is partly crystallised if its cations' strongest Bragg peak is over half a perfect crystal's. Glassy ones have 0.15 to 0.4 of it, and some lie between.", "The hybrid's gaps of these glasses can miss those of real films by about 2 eV either way. Silica's is 9.9 eV against a measured 8.9 (Afanas'ev and Stesmans, 2000).", "The quick quench leaves defects in some films, such as molecules of water, or silicon with under four anions."], "this_stack": {"electron_barrier_ev": 2.324, "hole_barrier_ev": -0.062, "r2scan_gap_at_one_k_point_ev": 0.873}, "mean_of_all_stacks": {"electron_barrier_ev": 2.295, "hole_barrier_ev": -0.026, "percent_with_a_gap": 100.0}, "partly_crystallised": false, "strongest_bragg_peak_of_the_cations": 0.266, "closest_pair_across_without_hydrogen": {"atoms": "Se–O", "angstrom": 3.0}, "hydrogens_on_no_anion": 0, "oxygens_with_two_or_more_hydrogens": 0, "quench_ps": 14.1, "structure_from_learned_potential": {"lattice_angstrom": [[11.424, 0.0, 0.0], [-5.712, 9.894, 0.0], [0.0, 0.0, 23.996]], "sites_fractional": [["W", 0.2158, 0.6796, 0.0585], ["Se", 0.8796, 0.3452, 0.9895], ["Se", 0.8809, 0.3463, 0.1272], ["W", 0.3825, 0.0125, 0.0617], ["Se", 0.0473, 0.6796, 0.9899], ["Se", 0.0492, 0.6771, 0.1276], ["W", 0.2143, 0.18, 0.0612], ["Se", 0.8809, 0.8477, 0.9915], ["Se", 0.8809, 0.8464, 0.1296], ["W", 0.3803, 0.512, 0.0589], ["Se", 0.0466, 0.1789, 0.9919], ["Se", 0.0461, 0.181, 0.1295], ["W", 0.5471, 0.8484, 0.0599], ["Se", 0.2146, 0.5128, 0.9889], ["Se", 0.216, 0.5143, 0.1276], ["W", 0.5465, 0.3462, 0.061], ["Se", 0.2166, 0.0124, 0.9937], ["Se", 0.2128, 0.0111, 0.1306], ["W", 0.7162, 0.6798, 0.0605], ["Se", 0.3799, 0.3437, 0.9906], ["Se", 0.3804, 0.348, 0.1301], ["W", 0.879, 0.013, 0.0607], ["Se", 0.551, 0.6817, 0.9918], ["Se", 0.5467, 0.6802, 0.1275], ["W", 0.7121, 0.179, 0.0597], ["Se", 0.3817, 0.848, 0.9901], ["Se", 0.3799, 0.8439, 0.1302], ["W", 0.8799, 0.5124, 0.0587], ["Se", 0.5453, 0.1804, 0.9917], ["Se", 0.5481, 0.1802, 0.1308], ["W", 0.0464, 0.8447, 0.0605], ["Se", 0.7117, 0.5116, 0.9906], ["Se", 0.7155, 0.5131, 0.1298], ["W", 0.0483, 0.3478, 0.059], ["Se", 0.7135, 0.0126, 0.9904], ["Se", 0.7129, 0.0141, 0.1298], ["O", 0.7768, 0.4293, 0.6796], ["N", 0.8119, 0.4488, 0.5533], ["N", 0.7215, 0.314, 0.3964], ["Y", 0.616, 0.3094, 0.4753], ["O", 0.8668, 0.973, 0.5849], ["O", 0.9203, 0.1806, 0.3474], ["Y", 0.4088, 0.9074, 0.3567], ["Ti", 0.1797, 0.3873, 0.5613], ["Y", 0.1529, 0.6717, 0.7423], ["O", 0.1175, 0.9845, 0.5254], ["O", 0.3718, 0.8107, 0.7521], ["Y", 0.408, 0.4944, 0.8035], ["O", 0.2577, 0.4411, 0.3559], ["N", 0.6961, 0.7877, 0.3597], ["O", 0.4989, 0.3567, 0.5719], ["Y", 0.2724, 0.1067, 0.732], ["N", 0.7544, 0.3283, 0.8097], ["Y", 0.9088, 0.5469, 0.841], ["Y", 0.2185, 0.5777, 0.3017], ["Y", 0.8931, 0.5305, 0.3908], ["O", 0.5575, 0.9491, 0.4278], ["Y", 0.4425, 0.9768, 0.4997], ["O", 0.7545, 0.3002, 0.252], ["O", 0.6304, 0.0427, 0.3151], ["Y", 0.8312, 0.2742, 0.7238], ["O", 0.5046, 0.0506, 0.8685], ["N", 0.9712, 0.1778, 0.7374], ["Y", 0.6869, 0.0105, 0.5871], ["O", 0.7407, 0.7332, 0.5282], ["O", 0.0211, 0.4517, 0.4328], ["Y", 0.6531, 0.8184, 0.454], ["N", 0.4629, 0.6755, 0.8648], ["N", 0.1355, 0.0713, 0.877], ["O", 0.871, 0.6976, 0.8782], ["O", 0.8823, 0.9287, 0.8226], ["O", 0.188, 0.3097, 0.4934], ["O", 0.4867, 0.6122, 0.4551], ["Y", 0.4792, 0.563, 0.3681], ["Y", 0.0869, 0.8884, 0.4404], ["O", 0.6849, 0.5221, 0.4728], ["Y", 0.3401, 0.7109, 0.5936], ["O", 0.4221, 0.7183, 0.3425], ["Y", 0.8014, 0.7165, 0.2895], ["O", 0.9938, 0.8366, 0.3508], ["N", 0.1505, 0.6753, 0.8428], ["Y", 0.9001, 0.3262, 0.5161], ["Y", 0.9802, 0.5359, 0.6226], ["Y", 0.534, 0.5544, 0.5344], ["O", 0.322, 0.037, 0.3256], ["O", 0.2955, 0.792, 0.2756], ["Y", 0.0162, 0.1691, 0.8413], ["O", 0.253, 0.836, 0.4231], ["Ti", 0.8351, 0.6095, 0.5208], ["O", 0.9838, 0.2374, 0.5775], ["N", 0.8351, 0.9534, 0.2634], ["Y", 0.788, 0.9602, 0.7518], ["N", 0.6986, 0.1425, 0.6558], ["N", 0.9773, 0.6732, 0.4692], ["Y", 0.511, 0.0012, 0.7044], ["O", 0.5714, 0.5034, 0.7209], ["N", 0.4013, 0.1478, 0.4581], ["O", 0.398, 0.2669, 0.8041], ["O", 0.2584, 0.8037, 0.5385], ["N", 0.0449, 0.4046, 0.2478], ["O", 0.774, 0.518, 0.3117], ["N", 0.6613, 0.0551, 0.7731], ["Y", 0.3143, 0.1778, 0.5368], ["O", 0.4752, 0.186, 0.6999], ["Y", 0.0319, 0.1156, 0.6508], ["O", 0.6288, 0.6342, 0.6233], ["O", 0.0486, 0.4561, 0.7076], ["N", 0.9137, 0.7101, 0.6045], ["N", 0.6598, 0.1619, 0.5289], ["Y", 0.7359, 0.1316, 0.3996], ["Y", 0.3495, 0.1195, 0.8677], ["N", 0.3533, 0.5197, 0.5902], ["Y", 0.605, 0.8393, 0.2891], ["O", 0.5212, 0.85, 0.6495], ["O", 0.3408, 0.5239, 0.7184], ["Y", 0.3943, 0.3961, 0.6501], ["Y", 0.1572, 0.8819, 0.5997], ["Y", 0.1398, 0.8382, 0.2879], ["O", 0.2104, 0.2432, 0.5998], ["Y", 0.8561, 0.184, 0.2638], ["Ti", 0.7998, 0.7842, 0.6009], ["Y", 0.542, 0.6945, 0.6941], ["O", 0.2274, 0.2615, 0.707], ["O", 0.1223, 0.989, 0.6692], ["Y", 0.8024, 0.6363, 0.6998], ["Ti", 0.6879, 0.1491, 0.8388], ["O", 0.1152, 0.1164, 0.4051], ["Y", 0.3927, 0.8276, 0.8391], ["O", 0.8308, 0.1497, 0.8734], ["O", 0.4844, 0.3721, 0.3464], ["N", 0.5652, 0.6141, 0.2609], ["Y", 0.9151, 0.9795, 0.3609], ["Y", 0.0338, 0.8586, 0.8305], ["Y", 0.3226, 0.186, 0.38], ["Y", 0.1588, 0.646, 0.4751], ["O", 0.1759, 0.7224, 0.6494], ["Y", 0.6998, 0.7381, 0.8593], ["Y", 0.9169, 0.5096, 0.2455], ["Y", 0.6215, 0.3015, 0.3161], ["Y", 0.5941, 0.3497, 0.7627], ["Ti", 0.1431, 0.3612, 0.7376], ["O", 0.6132, 0.5111, 0.8383], ["O", 0.0483, 0.606, 0.3226], ["Y", 0.0919, 0.3086, 0.407], ["N", 0.1772, 0.3769, 0.8105], ["O", 0.896, 0.1706, 0.4604], ["O", 0.9615, 0.7265, 0.2371], ["O", 0.5272, 0.8422, 0.5355], ["O", 0.6285, 0.7441, 0.7764], ["Y", 0.6285, 0.269, 0.6105], ["Y", 0.9926, 0.0822, 0.5094], ["O", 0.7973, 0.8399, 0.6814], ["O", 0.8821, 0.9201, 0.4501], ["O", 0.2521, 0.9723, 0.8007], ["N", 0.9567, 0.6758, 0.7637], ["N", 0.1127, 0.51, 0.555], ["O", 0.3772, 0.0579, 0.5853], ["H", 0.5385, 0.5166, 0.2711], ["H", 0.5322, 0.6028, 0.2207], ["H", 0.091, 0.3857, 0.2153], ["H", 0.8853, 0.9624, 0.2269], ["H", 0.1661, 0.6177, 0.8716], ["H", 0.6089, 0.4676, 0.8732], ["H", 0.4096, 0.6328, 0.9007], ["H", 0.086, 0.0461, 0.9144]]}, "structure_after_r2scan": {"lattice_angstrom": [[11.424, 0.0, 0.0], [-5.712, 9.894, 0.0], [0.0, 0.0, 23.996]], "sites_fractional": [["W", 0.2609, 0.6949, 0.0594], ["Se", 0.9272, 0.3631, 0.9889], ["Se", 0.9259, 0.361, 0.1285], ["W", 0.4286, 0.0277, 0.0599], ["Se", 0.0936, 0.6956, 0.9898], ["Se", 0.0955, 0.695, 0.1294], ["W", 0.2602, 0.1959, 0.0597], ["Se", 0.927, 0.8622, 0.9907], ["Se", 0.9281, 0.8632, 0.1299], ["W", 0.4272, 0.5284, 0.0588], ["Se", 0.0929, 0.1966, 0.9904], ["Se", 0.0935, 0.1963, 0.1294], ["W", 0.5935, 0.8623, 0.059], ["Se", 0.26, 0.5286, 0.9894], ["Se", 0.2614, 0.5291, 0.1293], ["W", 0.5927, 0.3604, 0.06], ["Se", 0.2624, 0.0287, 0.9913], ["Se", 0.2613, 0.0289, 0.1295], ["W", 0.7627, 0.6958, 0.0601], ["Se", 0.4269, 0.3607, 0.9893], ["Se", 0.4265, 0.3624, 0.1293], ["W", 0.9265, 0.029, 0.0599], ["Se", 0.5972, 0.696, 0.9898], ["Se", 0.5948, 0.6968, 0.1278], ["W", 0.7596, 0.1961, 0.0585], ["Se", 0.4267, 0.8608, 0.9894], ["Se", 0.4274, 0.8608, 0.1296], ["W", 0.9272, 0.5286, 0.0595], ["Se", 0.593, 0.1958, 0.9894], ["Se", 0.5936, 0.1944, 0.1295], ["W", 0.0935, 0.8614, 0.0601], ["Se", 0.7593, 0.527, 0.9905], ["Se", 0.7594, 0.5274, 0.1297], ["W", 0.0936, 0.3636, 0.0597], ["Se", 0.7598, 0.028, 0.9897], ["Se", 0.7592, 0.0303, 0.1289], ["O", 0.749, 0.4278, 0.6817], ["N", 0.793, 0.4537, 0.5547], ["N", 0.7184, 0.318, 0.3977], ["Y", 0.6045, 0.315, 0.4738], ["O", 0.8508, 0.9801, 0.5821], ["O", 0.9085, 0.1725, 0.3502], ["Y", 0.4023, 0.9136, 0.3563], ["Ti", 0.1648, 0.3894, 0.5639], ["Y", 0.1432, 0.665, 0.7393], ["O", 0.1026, 0.987, 0.5228], ["O", 0.3693, 0.7805, 0.7454], ["Y", 0.3881, 0.4631, 0.8033], ["O", 0.2515, 0.4289, 0.3552], ["N", 0.6783, 0.7681, 0.3597], ["O", 0.4802, 0.3588, 0.574], ["Y", 0.2545, 0.0983, 0.733], ["N", 0.7335, 0.3074, 0.8073], ["Y", 0.8933, 0.5323, 0.8332], ["Y", 0.2133, 0.5769, 0.3068], ["Y", 0.8884, 0.5378, 0.3902], ["O", 0.5432, 0.9541, 0.428], ["Y", 0.4308, 0.9855, 0.5], ["O", 0.7462, 0.2981, 0.2502], ["O", 0.6254, 0.0447, 0.3172], ["Y", 0.8164, 0.2669, 0.7229], ["O", 0.4951, 0.0369, 0.8737], ["N", 0.9497, 0.1697, 0.7405], ["Y", 0.6688, 0.0093, 0.5867], ["O", 0.7262, 0.7357, 0.5299], ["O", 0.024, 0.4654, 0.4264], ["Y", 0.6178, 0.8132, 0.4563], ["N", 0.4702, 0.6708, 0.8567], ["N", 0.1322, 0.0505, 0.8788], ["O", 0.8664, 0.6833, 0.8779], ["O", 0.8788, 0.9164, 0.821], ["O", 0.1799, 0.3133, 0.4955], ["O", 0.461, 0.5997, 0.4609], ["Y", 0.4708, 0.5564, 0.3741], ["Y", 0.0922, 0.8949, 0.4393], ["O", 0.6651, 0.5246, 0.4744], ["Y", 0.3191, 0.7106, 0.5913], ["O", 0.4109, 0.7152, 0.3509], ["Y", 0.787, 0.7091, 0.2884], ["O", 0.9765, 0.8257, 0.3527], ["N", 0.1424, 0.6769, 0.8388], ["Y", 0.8908, 0.3375, 0.5203], ["Y", 0.9473, 0.5438, 0.6264], ["Y", 0.5218, 0.5592, 0.5413], ["O", 0.3005, 0.0318, 0.3267], ["O", 0.2933, 0.7909, 0.2774], ["Y", 0.0027, 0.1477, 0.8441], ["O", 0.2399, 0.8328, 0.419], ["Ti", 0.8201, 0.6151, 0.5204], ["O", 0.9738, 0.247, 0.5807], ["N", 0.8158, 0.9449, 0.2642], ["Y", 0.7771, 0.9533, 0.7517], ["N", 0.6756, 0.1372, 0.6575], ["N", 0.9653, 0.6767, 0.4695], ["Y", 0.4892, 0.9916, 0.7028], ["O", 0.5279, 0.4811, 0.7208], ["N", 0.3876, 0.1526, 0.4552], ["O", 0.3872, 0.255, 0.8039], ["O", 0.2446, 0.8104, 0.5358], ["N", 0.0398, 0.4006, 0.2498], ["O", 0.7686, 0.5157, 0.3101], ["N", 0.6234, 0.0175, 0.7765], ["Y", 0.2974, 0.1846, 0.534], ["O", 0.4511, 0.1766, 0.6967], ["Y", 0.0124, 0.1046, 0.653], ["O", 0.6273, 0.6586, 0.6319], ["O", 0.0264, 0.4491, 0.715], ["N", 0.9028, 0.7155, 0.6029], ["N", 0.6456, 0.1637, 0.5291], ["Y", 0.7317, 0.1336, 0.4056], ["Y", 0.3445, 0.104, 0.8645], ["N", 0.3383, 0.521, 0.5987], ["Y", 0.5885, 0.8278, 0.2937], ["O", 0.5033, 0.8475, 0.6465], ["O", 0.3053, 0.507, 0.7259], ["Y", 0.3678, 0.379, 0.652], ["Y", 0.1447, 0.8848, 0.597], ["Y", 0.1276, 0.828, 0.291], ["O", 0.1901, 0.2358, 0.5997], ["Y", 0.836, 0.1729, 0.2685], ["Ti", 0.7932, 0.7946, 0.6019], ["Y", 0.4887, 0.6817, 0.6978], ["O", 0.2025, 0.2496, 0.7099], ["O", 0.1206, 0.9918, 0.6668], ["Y", 0.767, 0.6483, 0.7054], ["Ti", 0.6712, 0.1303, 0.8383], ["O", 0.0964, 0.1036, 0.4082], ["Y", 0.3968, 0.8246, 0.8319], ["O", 0.8143, 0.1286, 0.8716], ["O", 0.4789, 0.3707, 0.3454], ["N", 0.5457, 0.6065, 0.2598], ["Y", 0.8946, 0.9672, 0.3636], ["Y", 0.0334, 0.8396, 0.8294], ["Y", 0.3064, 0.1896, 0.3771], ["Y", 0.1493, 0.6484, 0.4741], ["O", 0.1626, 0.7246, 0.649], ["Y", 0.6987, 0.7214, 0.8504], ["Y", 0.9133, 0.5054, 0.2461], ["Y", 0.6173, 0.3023, 0.3175], ["Y", 0.5827, 0.3407, 0.7552], ["Ti", 0.1209, 0.349, 0.7436], ["O", 0.6134, 0.4968, 0.8314], ["O", 0.0426, 0.6087, 0.3211], ["Y", 0.0821, 0.3095, 0.4084], ["N", 0.1607, 0.3536, 0.8163], ["O", 0.9001, 0.1992, 0.4635], ["O", 0.9537, 0.7215, 0.2358], ["O", 0.5093, 0.8406, 0.5338], ["O", 0.6479, 0.7263, 0.7624], ["Y", 0.603, 0.2617, 0.6094], ["Y", 0.9771, 0.0873, 0.5095], ["O", 0.8333, 0.8767, 0.6789], ["O", 0.8343, 0.9415, 0.4504], ["O", 0.2577, 0.957, 0.796], ["N", 0.9386, 0.6676, 0.7605], ["N", 0.1028, 0.5155, 0.5546], ["O", 0.3668, 0.0657, 0.5809], ["H", 0.514, 0.51, 0.2738], ["H", 0.5102, 0.5893, 0.2201], ["H", 0.1007, 0.3699, 0.2311], ["H", 0.8737, 0.959, 0.2294], ["H", 0.1552, 0.6162, 0.867], ["H", 0.6121, 0.4484, 0.8647], ["H", 0.4224, 0.6386, 0.8946], ["H", 0.0629, 0.0023, 0.9098]]}, "definitions": "The barrier for holes is the channel's valence edge less the insulator's, and that for electrons is the insulator's conduction edge less the channel's. By our own rule, the glass's valence edge passes over one filled level for every 20 anions, which in oxides usually puts it 0.2 to 0.7 eV under the highest, and with nitrogen can put it further. Its conduction edge passes over up to as many empty levels that are spread over fewer than ten atoms.", "run_times": ["r²SCAN and HSE06 on the channel in our DFT code, 2 runs (3 to 12 atoms): 24 to 45 s each on 16 vCPUs (AMD EPYC, Intel Xeon).", "melt, quench and vibrations of the glass with PET-MAD, 6 runs (101 atoms): 1,977 to 2,449 s each on 4 vCPUs (AMD EPYC).", "r²SCAN relaxation of the glass in our DFT code, 6 runs (101 atoms): 224 to 475 s each on 16 vCPUs (AMD EPYC, Intel Xeon).", "levels of the glass in our DFT code, once with HSE06 and twice with dielectric-dependent PBE0, 6 runs (101 atoms): 258 to 420 s each on 16 vCPUs (AMD EPYC).", "melt and quench of the film with PET-MAD, 16 runs (129 atoms): 1,129 to 3,115 s each on 4 vCPUs (AMD EPYC, Intel Xeon).", "relaxation of the sheet on the film with PET-MAD and D3, 16 runs (165 atoms): 224 to 1,116 s each on 4 vCPUs (AMD EPYC, Intel Xeon).", "r²SCAN+rVV10 relaxation of the stack in our DFT code, 16 runs (165 atoms): 97 to 572 s each on 16 vCPUs (AMD EPYC, Intel Xeon)."]}